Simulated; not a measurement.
{"formula": "CsTc2F11", "space_group": "Ibam", "property": "electric field gradients and quadrupole couplings", "method": {"name": "r²SCAN", "program": "dft", "known_error": "In our tests on 74 crystals, none a known magnet or with a U, 83 quadrupole couplings lay typically 10% from the measured ones, but small ones can be far off, and in four salts with nearly degenerate d orbitals Fe's Mössbauer splittings were mostly 1.6 to 3 times too large."}, "notes": ["The gradients are for atoms at rest. Vzz is the tensor's principal value of largest size. A coupling is the size of eQVzz/h, for the isotope's tabulated quadrupole moment Q (Stone, IAEA, INDC(NDS)-0833, 2021). A site's number counts its element's sites in the structure's order.", "The gradients are those of the magnetic state, whose order, uneven filling of the orbitals or slight distortion can give a site a gradient or an asymmetry that the structure's symmetry forbids. Where it makes a site's atoms differ, the largest is given. An NQR line leaves out the hyperfine field of that order, which would split it.", "The remaining notes are on the crystal's structure and ground state.", "r²SCAN can choose the wrong magnetic order, or give one to a crystal that really has none."], "caution": "Some of these results are doubtful; see the notes after them.", "values": {"sites": {"Cs": {"Vzz_1e21_V_per_m2": 4.86, "asymmetry": 0.6, "Vzz_axis": "along c", "isotope": "133Cs", "quadrupole_coupling_size_MHz": 0.403, "highest_NQR_line_MHz": 0.083}, "Tc": {"Vzz_1e21_V_per_m2": -7.33, "asymmetry": 0.02, "isotope": "99Tc", "quadrupole_coupling_size_MHz": 22.9, "highest_NQR_line_MHz": 3.81}, "F1": {"Vzz_1e21_V_per_m2": 16.4, "asymmetry": 0.01}, "F2": {"Vzz_1e21_V_per_m2": 14.2, "asymmetry": 0.0}, "F3": {"Vzz_1e21_V_per_m2": 8.19, "asymmetry": 0.99}, "F4": {"Vzz_1e21_V_per_m2": 8.62, "asymmetry": 0.89}}}, "structure": {"cell": {"a": 9.274, "b": 10.35, "c": 10.736}, "sites": [["Cs", "4a", 0, 0, 0.25], ["Tc", "8j", 0.094, 0.3254, 0], ["F", "4d", 0.5, 0, 0], ["F", "8j", 0.3274, 0.6587, 0], ["F", "16k", -0.0335, 0.2744, 0.1225], ["F", "16k", 0.2203, 0.3842, 0.121]], "relaxed_in": "r²SCAN", "starting_structure": "a calculated one from the Alexandria database"}, "ground_state": {"method": "r²SCAN", "program": "dft", "energy_above_hull_meV_per_atom": 0, "magnetic_order": "antiferromagnetic"}, "notes_on_the_results": {"notes": ["Where the asymmetry is near 1, Vzz's sign and axis say little.", "The remaining notes are on the crystal's structure and ground state.", "The crystal's relaxation moved far from the starting structure.", "Without a U, the gap in r²SCAN of a compound with moments on an open d shell can be several times too narrow."]}, "run_times": {"this_property": ["r²SCAN single point with electric field gradients (28 atoms, 72 k-points, spin-polarised): 83 s on 16 vCPUs (Intel Xeon)."]}}